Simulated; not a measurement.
{"formula": "Ga(IO3)3", "space_group": "P6_3", "property": "point defect", "of": {"defect": "interstitial Ga"}, "method": {"name": "r²SCAN supercell at one k-point, searched from several starting structures in PBEsol, corrected for its size, and set against HSE06's band edges", "program": "VASP 6.6.1, with our DFT code for the band edges and the permittivity, and pydefect 0.10.1 for the correction"}, "notes": ["Charges from +3 to −3 were calculated, in a supercell of 78 atoms whose images lie 10.6 Å apart. There, at one mean-value k-point, away from Γ, VASP relaxed 15 defect structures with PBEsol, and then, with r²SCAN, the best at each charge that the defect held. A relaxation stops, often at its first step in the second functional, once it is predicted to gain under 4 meV more in the first or 8 meV in the second, and that gain is counted. One that runs out of steps may have up to 50 meV left. The size correction (after Kumagai and Oba) uses a static permittivity of 6.7 to 8.8 by axis.", "The band edges are HSE06's, by our DFT code, 4.9 eV apart. Aligned by the mean electrostatic potential, HSE06's valence-band top lies 0.66 eV below r²SCAN's, and its conduction-band bottom 0.31 eV above r²SCAN's, whose gap is 3.93 eV with the supercell's settings. These values leave out spin–orbit coupling, which narrows the ground state's gap by 0.06 eV. Unless it is said below, a deep level stays put while those edges move, so its depth changes by that edge's shift.", "Each charge's spin was chosen at a k-point that splits degenerate levels, and in PBEsol unless another came close there, so a higher one may be the true one. Only its likeliest places were calculated, so a lower one may have been missed. Only the nearest neighbours are listed, so longer bonds may be left out.", "The remaining notes are on the crystal's structure and ground state.", "The gap in r²SCAN is typically 20 to 30% too narrow, by our tests."], "caution": "Some of these results are doubtful; see the notes after them.", "structure": {"cell": {"a": 9.128, "c": 5.308}, "sites": [["Ga", "2b", "1/3", "2/3", 0], ["I", "6c", 0.0226, 0.3364, 0.642], ["O", "6c", 0.0482, 0.2207, 0.8928], ["O", "6c", 0.127, 0.5498, 0.7894], ["O", "6c", 0.1915, 0.7128, 0.2283]], "relaxed_in": "r²SCAN", "starting_structure": "a measured one from the Crystallography Open Database"}, "values": {"stable_charges": null, "transition_levels": null, "formation_energy_with_fermi_level_at_valence_band_top_eV": null, "formation_energy_with_fermi_level_in_mid_gap_eV": null}, "ground_state": {"method": "r²SCAN", "program": "our DFT code", "energy_above_hull_meV_per_atom": 0, "magnetic_order": "none"}, "notes_on_the_results": {"notes": ["The defect's levels aren't settled, since at a charge of −3 the whole cell rearranged. Started from the same rearrangement, the perfect supercell gains nothing that matters in PBEsol, so the rearrangement is the defect's own, and reaches too far for this cell.", "The study goes on without counting those runs of the defect, so none of the numbers below is settled. That leaves no calculated state at a charge of −3, though one there may be stable. It may lie far lower, so any formation energy below may be far too high, and any charge beyond those that were calculated is a guess. As the Fermi level rises through the gap, the defect's charge goes from +3 to +1, then −1, then −2. (+3/+1) lies 2.56 eV above the valence-band top and 2.34 eV below the conduction-band bottom. It takes more than one electron at once (negative U), and there the charge +2 lies 0.28 eV higher. (+1/−1) lies 3.34 eV above the valence-band top and 1.56 eV below the conduction-band bottom. It takes more than one electron at once (negative U), and there the charge 0 lies 0.21 eV higher. (−1/−2) lies 4.47 eV above the valence-band top and 0.44 eV below the conduction-band bottom.", "At a charge of +3, it has 6 O at 2.00 Å. At a charge of +1, it has 6 O at 1.91 to 2.15 Å, and one O atom has moved 1.1 Å off its site. At a charge of −1, it has 6 O at 1.90 to 2.11 Å, and one O atom has moved 1.4 Å off its site. At a charge of −2, with one unpaired electron and 64% of the atoms' spin on one I and one O, it has 6 O at 1.88 to 2.11 Å, and one O atom has moved 1.4 Å off its site.", "Formation energy, not settled: 2.84 eV with the Fermi level in mid-gap (−4.51 eV at the valence-band top and 1.95 eV at the conduction-band bottom), with a chemical potential, counted from the element at 0 K, of −5.22 eV for Ga, in equilibrium with solid Ga₂O₃ from the Materials Project. By these energies the crystal can't form from I₂ and O₂ at 1000 K and 1 bar (−1.06 eV for I and −1.10 eV for O), so the growth that needs the least of those gases is taken, whether or not it is the best. Where the energy is below zero, the defect would form until it had moved the Fermi level.", "At a charge of +2 the defect can capture an electron from the conduction-band bottom, which frees 2.62 eV. Its luminescence isn't settled, since its levels aren't, so these numbers are only for information. The atoms then move, by 7.5 amu^½ Å in mass-weighted distance, and give 0.92 eV to phonons, so the emission peaks at 1.70 eV. Of that relaxation, 0.19 eV is the correction for the cell's size, mostly for the ions' polarisation beyond it. The motion and its forces are only those within the cell. By the forces that set off that motion, the phonons' mean energy is 52 meV, and so the Huang–Rhys factor is 18. That makes the band 0.51 eV wide at half its height in the cold, and 0.59 eV at 300 K. The two states' parabolas cross 0.78 eV up, which is the classical barrier to capture without light. Any error in HSE06's gap passes into these energies. This capture is at the level (+2/+1), 2.28 eV above the valence-band top and 2.62 eV below the conduction-band bottom. That isn't among the levels above, since the state at a charge of +2 misses being stable by 0.28 eV where it comes nearest. In that state, with one unpaired electron and 48% of the atoms' spin on one I, it has 6 O at 1.88 to 2.15 Å, and 3 O atoms have moved 0.6 to 0.8 Å off their sites.", "At a charge of −3 at least one starting structure didn't settle, or rearranged the whole cell, and is left out.", "These further numbers aren't settled. A state at a charge of −3 isn't counted, since the whole cell rearranged. If it is counted, then by r²SCAN's own states, at +3, +2, +1, 0, −1, −2 and −3, (−1/−3) lies 0.55 eV below the conduction-band bottom."], "on_the_method": {"known_error": "This sort of defect wasn't checked systematically, but donors' levels deeper than 0.1 eV were 0.4 eV from measured ones on average, and anion vacancies' 0.6 eV; formation energies were 0.5 eV off for Schottky and Frenkel pairs, nearly all in halides, and a like calculation of neutral oxygen vacancies was 0.8 eV off."}}, "run_times": {"this_property": ["Our DFT code, r²SCAN single point (26 atoms, 45 k-points): 16 s on 4 vCPUs (AMD EPYC).", "Our DFT code, HSE06 single point with band energies (26 atoms, 16 k-points, bands at 2 k-points): 63 s on 16 vCPUs (AMD EPYC).", "Our DFT code, r²SCAN single point with band energies (26 atoms, 96 k-points, bands at 4 k-points): 23 s on 4 vCPUs (AMD EPYC).", "Our DFT code, r²SCAN DFPT Γ-point phonons, permittivity and Born charges with their ground state (26 atoms, 45 k-points, further k-points of its own for the field's response): 76 s on 16 vCPUs (AMD EPYC).", "pydefect, finite-size charge corrections, 21 runs: 2 to 3 s each on 4 vCPUs, summing to 46 s.", "Its runs, timed or not, include those on the perfect crystal, and any on an element, but not those behind its hull of competing phases."]}}